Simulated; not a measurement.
{"formula": "Ag2ZnI4", "space_group": "Pmn2_1", "property": "surface energy and band edges", "of": {"face": "(1 0 0)", "termination": "half a plane of ZnI2, with Ag2I2 at 2.20 Å beneath it as cut"}, "method": {"name": "r²SCAN+rVV10 on a slab", "program": "dft"}, "notes": ["The cut leaves half of one plane on each side, and a face that ends in a whole plane can have very different values.", "The cut breaks 3.6 Ag–I (2.82 to 2.83 Å) and 1.8 Zn–I (2.62 Å) bonds per nm², for the two new faces together.", "The slab is bare and stoichiometric. A learned potential (PET-OMat) chose its cut and starting positions, from which r²SCAN+rVV10 relaxed it.", "The values leave out spin–orbit coupling.", "The remaining notes are on the crystal's structure and ground state.", "r²SCAN+rVV10 puts Cu's and Ag's filled d levels too high, so such a compound's gap is typically 1 to 2 eV too narrow, and can close.", "With spin–orbit coupling a gap in r²SCAN+rVV10 is usually too narrow, so it needn't be nearer the real one than the gap without."], "caution": "Some of these results are doubtful; see the notes after them.", "structure": {"cell": {"a": 8.817, "b": 7.617, "c": 7.245}, "sites": [["Ag", "4b", 0.2451, 0.1829, 0], ["Zn", "2a", 0, 0.6758, 0.0072], ["I", "2a", 0, 0.3639, 0.1619], ["I", "2a", 0, 0.6407, 0.6486], ["I", "4b", 0.2525, 0.8264, 0.1117]], "relaxed_in": "r²SCAN+rVV10", "starting_structure": "a calculated one from the Materials Project", "slab": {"atoms": 56, "thickness_A": 17.6, "surface_cell": {"a": 7.25, "b": 15.23, "gamma": 90.0}}}, "values": {"surface_energy_J_per_m2": null, "ionisation_energy_eV": null, "electron_affinity_eV": null}, "ground_state": {"method": "r²SCAN+rVV10", "program": "dft", "energy_above_hull_meV_per_atom": 7, "magnetic_order": "none"}, "notes_on_the_results": {"notes": ["More than 3.5 Å below the face, neighbouring atoms move 0.6 Å against each other as the slab relaxes, so it may no longer be a piece of this crystal. So its figures are unreliable, and none is given as a value."], "on_the_method": {"known_error": "None applies, since it gives no value."}}, "run_times": {"this_property": ["The learned potential PET-OMat, first guess at the structure, which DFT may not use (14 atoms): 9 s on 4 vCPUs (AMD EPYC).", "The learned potential PET-OMat, screening and relaxations of candidate slabs, 3 runs (at most 128 atoms): from 53 s (1 face) to 6.9 min (13 faces) on 16 vCPUs (AMD EPYC), summing to 8.9 min.", "r²SCAN+rVV10 relaxation in a fixed cell, 11 runs (cell with vacuum): from 28 s (42 atoms, 6 k-points, 5 steps) to 4.2 min (56 atoms, 6 k-points, 8 steps) on 16 vCPUs, summing to 17 min.", "r²SCAN+rVV10 single point, 11 runs (cell with vacuum): from 33 s (28 atoms, 9 k-points) to 93 s (56 atoms, 6 k-points) on 16 vCPUs (Intel Xeon), summing to 9.1 min.", "r²SCAN+rVV10 single point, 9 runs: from 32 s (14 atoms, 36 k-points) to 91 s (28 atoms, 9 k-points, cell with vacuum) on 4 vCPUs (Intel Xeon), summing to 10 min.", "r²SCAN+rVV10 single point with band energies, 5 runs (42 atoms, cell with vacuum): from 1.9 min (9 k-points, bands at 16 k-points) to 3.4 min (9 k-points, bands at 20 k-points) on 16 vCPUs (Intel Xeon), summing to 13 min.", "r²SCAN+rVV10 single point with band energies, 2 runs (14 atoms, bands at 1 k-point): 35 s (24 k-points) and 41 s (3×3×3 k-mesh) on 4 vCPUs (Intel Xeon).", "HSE06 single point, 5 runs: from 55 s (14 atoms, 24 k-points) to 2.2 min (28 atoms, 4 k-points, cell with vacuum) on 16 vCPUs (Intel Xeon), summing to 9.0 min.", "Together these used 16 vCPU-hours.", "These runs were for 6 cuts of its faces together."]}}